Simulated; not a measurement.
{"formula": "Mg2Mn3AlS8", "space_group": "C2/m", "property": "orbital make-up of the electronic states", "method": {"name": "r²SCAN, with Löwdin's projections of the states", "program": "our DFT code", "known_error": "In our tests on 61 crystals, our DFT code and VASP agreed within 0.05 eV on a centre and 1 point on a share nine times in ten, but another choice of orbitals often changes a share by 10 to 60% of itself, and typically moves a centre by 0.1 eV, or by 0.3 for an early metal's d and 0.7 for a metal's p."}, "notes": ["Our DFT code projects the states on free atoms' orbitals, made orthogonal by Löwdin's method, and our own script averages over energy, so counts and shares are approximate.", "A shell's centre is the mean energy of the middle 80% of its filled states, over all its element's atoms, and its marks are the means around their 10% and 90% points. Its count includes its share of the bonds, so a formally empty shell has one too.", "Energies are from the Fermi level, and states are counted down to −12 eV, or −17 for Al 3p and S 3p. A shell may have gaps between its marks, so its centre is a mean and needn't be a level. Weight in a distant band can pull a mark far out, and the centre too.", "Densities of states are of both spins, and are converged to about 5%, except beside narrow peaks and in dips. Those at the Fermi level are averaged over about 0.1 eV, so beside a steep edge they take in its tail.", "The rest of the states lies in shells that aren't named, such as most elements' outer s, or in no orbital, as between the atoms. Most metals' empty p shells aren't projected on, so their neighbours' counts and shares take in part of that weight.", "The remaining notes are on the crystal's structure and ground state.", "Without a U, r²SCAN can turn an insulating sulfide or selenide with moments into a metal, as r²SCAN did GaV₄S₈ in our tests, though most such metals had no gap in HSE06 either.", "r²SCAN can give a metal moments that are too large, or that the real one lacks, and can choose the wrong order."], "caution": "The crystal's structure or ground state is in some doubt; see the notes after the results.", "values": {"filled_shells": {"Mn 3d": {"electrons_per_atom": 5.2, "centre_eV": -3.52, "lower_mark_eV": -5.0, "upper_mark_eV": -1.6}, "Al 3p": {"electrons_per_atom": 1.7, "centre_eV": null, "lower_mark_eV": null, "upper_mark_eV": -2.7}, "S 3p": {"electrons_per_atom": 5.0, "centre_eV": -3.35, "lower_mark_eV": -5.5, "upper_mark_eV": -1.5}}, "states_at_the_fermi_level_per_eV_per_atom": 0.2, "mean_states_per_eV_per_atom_in_ranges_from_the_fermi_level": {"−1.5 to 0 eV": 0.24, "−0.3 to 0 eV": 0.26, "0 to 0.3 eV": 0.23, "0 to 1.5 eV": 0.18}, "shares_at_the_fermi_level_percent": {"S 3p": 60, "Mn 3d": 34, "the rest": 6}, "states_at_the_fermi_level_per_eV_per_atom_of_its_element": {"Mn 3d": 0.32, "Al 3p": 0.009, "S 3p": 0.21}}, "structure": {"cell": {"a": 12.25, "b": 7.412, "c": 7.412, "beta": 126.94}, "sites": [["Mg", "4i", 0.3761, 0, 0.1254], ["Mn", "2a", 0, 0, 0], ["Mn", "4f", 0.25, 0.25, 0.5], ["Al", "2c", 0, 0, 0.5], ["S", "4i", 0.2393, 0, 0.2616], ["S", "4i", 0.2436, 0, 0.7175], ["S", "8j", 0.0085, 0.2229, 0.2663]], "relaxed_in": "r²SCAN", "starting_structure": "a calculated one from the Materials Project"}, "ground_state": {"method": "r²SCAN", "program": "our DFT code", "energy_above_hull_meV_per_atom": 53, "magnetic_order": "ferrimagnetic", "kind_of_order_is_decided_in_this_method": false}, "notes_on_the_results": {"notes": ["Part of Al 3p lies far down, among the s bands, which pull its lower mark down to −13.6 eV, and can pull its centre too, which comes out at −8.27 eV, so neither is given as a value.", "Within 1.5 eV of the Fermi level the density of states, per eV and atom and averaged over about 0.1 eV, is highest (0.52) at the lower end of that range. Within 1.5 eV of the Fermi level it is lowest (0.006) at +1.05 eV.", "The remaining notes are on the crystal's structure and ground state.", "The crystal's relaxation began in space group R-3m with 14 atoms in the primitive cell, and didn't keep that symmetry.", "The magnetic order is undecided, since the lowest states are too close to rank with confidence.", "Against the structure on which the magnetic orders were first compared, the lowest one's relaxation strains the crystal by up to 4.7% and shifts atoms by up to 0.09 Å."]}, "run_times": {"this_property": ["Our DFT code, r²SCAN single point with density of states (14 atoms, 7×7×7 k-mesh, 13×13×13 k-mesh for the density of states, spin-polarised): 2.3 min on 16 vCPUs (AMD EPYC)."]}}